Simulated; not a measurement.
{"material": "amorphous Nb₀.₉Al₀.₁O₂.₄ on Ge", "family": "amorphous insulators on silicon, germanium and other cubic channels", "design": {"channel": "Ge", "host": "Nb", "guest": "Al", "share": 0.1, "nitrogen": 0}, "what": "one periodic stack of amorphous Nb₀.₉Al₀.₁O₂.₄ and Ge(001), with two interfaces", "formula": "Al4Nb34Ge88O107", "method": "A stack is periodic, with two abrupt interfaces on Ge(001), and has no native oxide, interlayer, hydrogen or fixed charge. The insulator has just enough extra anions to take the electrons of the faces' cut bonds. The insulator was melted and quenched between the faces by the learned potential PET-MAD, with every mass set to 25 u, under restraints that keep the channel whole, its back bonds free of anions, the anions apart and the film unpolarised. Then r²SCAN relaxed it for up to about eight steps at one k-point, with the channel's inner planes held, and lined up the two sides by the potentials at their atoms. The insulator's edges are medians over 6 cells of the glass alone, which PET-MAD quenched and r²SCAN relaxed. They are from PBE0 with 1/ε∞ of exact exchange, in one snapshot of PET-MAD's zero-point and 300 K vibrations. The channel's edges are HSE06's at r²SCAN's lattice, with the valence edge raised as spin–orbit coupling raises r²SCAN's. The code is our DFT code, but for the channel's lattice and spin–orbit shift and the glass's ε∞, which are VASP's.", "check_against_measurements": {"summary": "This method failed its check, against internal photoemission from one group on 12 channels and photoemission from seven groups on silicon. Between channels, a change in the insulator's conduction edge over the channel's valence edge was 0.68 eV off (root mean square), where 0.5 was allowed and predicting no change gives 0.70. A change of insulator was 0.69 eV off for electrons, against 0.64, and 0.87 for holes, against 0.92. Without silica, both were about twice as far off as predicting no change. Against internal photoemission, the conduction edges of insulators other than silica lay 0.5 eV too low on silicon, on average, and 0.5 eV too high on germanium. Barriers for holes were 0.7 eV too high on average, and Al₂O₃'s and HfO₂'s on silicon 0.9 to 2.3 eV too high. Nine of the alloy channels weren't compared, SiGe among them. The channel's gap, which the barrier for electrons subtracts, is unchecked, as are the density, the permittivity and the bonds.", "properties": {}}, "caveats": ["The potential feels no long-range field, and it sets where the ions near the interface end up, and so the interface's dipole. Melting eight pairs again in r²SCAN moved their mean barriers by up to 0.7 eV, and the standard errors leave that out.", "A stack has a gap if r²SCAN gives it over 0.3 eV at its one k-point. The others are averaged in, and the mean is unsound if they are the majority.", "By our own rule, a cell is partly crystallised if its cations' strongest Bragg peak is over half a perfect crystal's. Glassy ones have 0.15 to 0.4 of it, and some lie between.", "The hybrid's gaps of these glasses can miss those of real films by about 2 eV either way. Silica's is 9.9 eV against a measured 8.9 (Afanas'ev and Stesmans, 2000)."], "this_stack": {"electron_barrier_ev": 1.811, "hole_barrier_ev": 2.926, "r2scan_gap_at_one_k_point_ev": 0.289}, "mean_of_all_stacks": {"electron_barrier_ev": 1.015, "hole_barrier_ev": 3.721, "percent_with_a_gap": 70.0}, "partly_crystallised": false, "strongest_bragg_peak_of_the_cations": 0.317, "mean_atom_of_the_channel_faces": {"bonds_to_insulator_anions": 2.062, "bonds_to_insulator_cations": 0.0, "bonds_along_the_face": 0.0, "share_with_under_four_bonds": 0.062}, "largest_force_left_ev_angstrom": 0.053, "quench_ps": 14.1, "structure_from_learned_potential": {"lattice_angstrom": [[11.361, 0.0, 0.0], [0.0, 11.361, 0.0], [0.0, 0.0, 39.845]], "sites_fractional": [["Ge", 0.0201, 0.0153, 0.357], ["Ge", 0.228, 0.2301, 0.3566], ["Ge", 0.0052, 0.539, 0.3519], ["Ge", 0.2433, 0.7217, 0.3567], ["Ge", 0.5206, 0.0277, 0.3731], ["Ge", 0.7329, 0.2525, 0.3618], ["Ge", 0.5107, 0.5293, 0.3535], ["Ge", 0.7197, 0.7394, 0.3516], ["Ge", 0.118, 0.3771, 0.3226], ["Ge", 0.3856, 0.1211, 0.3253], ["Ge", 0.1356, 0.8759, 0.3228], ["Ge", 0.374, 0.6278, 0.3161], ["Ge", 0.6219, 0.3789, 0.322], ["Ge", 0.871, 0.1305, 0.3246], ["Ge", 0.6076, 0.8947, 0.3233], ["Ge", 0.8674, 0.6397, 0.316], ["Ge", 0.9963, 0.2507, 0.2866], ["Ge", 0.2569, 0.0042, 0.287], ["Ge", 0.0063, 0.7588, 0.2849], ["Ge", 0.2462, 0.4959, 0.2852], ["Ge", 0.4984, 0.2505, 0.2868], ["Ge", 0.7492, 0.0017, 0.2874], ["Ge", 0.5025, 0.758, 0.2849], ["Ge", 0.7489, 0.4984, 0.285], ["Ge", 0.125, 0.125, 0.2495], ["Ge", 0.375, 0.375, 0.2495], ["Ge", 0.125, 0.625, 0.2495], ["Ge", 0.375, 0.875, 0.2495], ["Ge", 0.625, 0.125, 0.2495], ["Ge", 0.875, 0.375, 0.2495], ["Ge", 0.625, 0.625, 0.2495], ["Ge", 0.875, 0.875, 0.2495], ["Ge", 0.0, 0.0, 0.2138], ["Ge", 0.25, 0.25, 0.2138], ["Ge", 0.0, 0.5, 0.2138], ["Ge", 0.25, 0.75, 0.2138], ["Ge", 0.5, 0.0, 0.2138], ["Ge", 0.75, 0.25, 0.2138], ["Ge", 0.5, 0.5, 0.2138], ["Ge", 0.75, 0.75, 0.2138], ["Ge", 0.125, 0.375, 0.1782], ["Ge", 0.375, 0.125, 0.1782], ["Ge", 0.125, 0.875, 0.1782], ["Ge", 0.375, 0.625, 0.1782], ["Ge", 0.625, 0.375, 0.1782], ["Ge", 0.875, 0.125, 0.1782], ["Ge", 0.625, 0.875, 0.1782], ["Ge", 0.875, 0.625, 0.1782], ["Ge", 0.0, 0.25, 0.1426], ["Ge", 0.25, 0.0, 0.1426], ["Ge", 0.0, 0.75, 0.1426], ["Ge", 0.25, 0.5, 0.1426], ["Ge", 0.5, 0.25, 0.1426], ["Ge", 0.75, 0.0, 0.1426], ["Ge", 0.5, 0.75, 0.1426], ["Ge", 0.75, 0.5, 0.1426], ["Ge", 0.125, 0.125, 0.1069], ["Ge", 0.375, 0.375, 0.1069], ["Ge", 0.125, 0.625, 0.1069], ["Ge", 0.375, 0.875, 0.1069], ["Ge", 0.625, 0.125, 0.1069], ["Ge", 0.875, 0.375, 0.1069], ["Ge", 0.625, 0.625, 0.1069], ["Ge", 0.875, 0.875, 0.1069], ["Ge", 0.0045, 0.9973, 0.0693], ["Ge", 0.2526, 0.2504, 0.0689], ["Ge", 0.0058, 0.4957, 0.0712], ["Ge", 0.2514, 0.7486, 0.0712], ["Ge", 0.4985, 0.0024, 0.0706], ["Ge", 0.7494, 0.252, 0.0722], ["Ge", 0.4993, 0.5005, 0.0689], ["Ge", 0.7542, 0.7478, 0.0702], ["Ge", 0.1274, 0.3788, 0.0317], ["Ge", 0.3557, 0.1044, 0.0331], ["Ge", 0.1158, 0.8524, 0.0343], ["Ge", 0.3755, 0.6311, 0.0328], ["Ge", 0.6207, 0.3644, 0.0349], ["Ge", 0.8815, 0.1366, 0.0365], ["Ge", 0.6275, 0.8748, 0.0356], ["Ge", 0.8841, 0.6195, 0.0367], ["Ge", 0.9824, 0.2708, 0.9942], ["Ge", 0.2454, 0.9407, 0.9913], ["Ge", 0.006, 0.7117, 0.9907], ["Ge", 0.2311, 0.5275, 0.9952], ["Ge", 0.5028, 0.2232, 0.9998], ["Ge", 0.731, 0.0328, 0.0048], ["Ge", 0.4818, 0.7823, 0.9987], ["Ge", 0.7695, 0.4755, 0.0038], ["O", 0.3858, 0.4179, 0.8151], ["O", 0.0149, 0.2278, 0.9512], ["O", 0.227, 0.3981, 0.7641], ["O", 0.2029, 0.2952, 0.4689], ["O", 0.6344, 0.2845, 0.7743], ["Al", 0.3611, 0.5957, 0.4172], ["O", 0.3064, 0.0182, 0.7708], ["Nb", 0.9353, 0.6479, 0.4922], ["O", 0.2084, 0.9874, 0.829], ["O", 0.6553, 0.9288, 0.6956], ["Nb", 0.3072, 0.3405, 0.8464], ["O", 0.3196, 0.7243, 0.3943], ["Nb", 0.9804, 0.7449, 0.8644], ["O", 0.5634, 0.6622, 0.5728], ["O", 0.4838, 0.5067, 0.9282], ["O", 0.9116, 0.5437, 0.3891], ["O", 0.4377, 0.8342, 0.901], ["Nb", 0.1736, 0.3676, 0.4323], ["O", 0.5098, 0.7288, 0.9588], ["O", 0.0377, 0.569, 0.8758], ["O", 0.1516, 0.7333, 0.7018], ["O", 0.3069, 0.6609, 0.9193], ["O", 0.6205, 0.8165, 0.8324], ["O", 0.2323, 0.8502, 0.9544], ["Nb", 0.898, 0.3738, 0.9211], ["O", 0.5003, 0.0979, 0.6626], ["Al", 0.6127, 0.7626, 0.6058], ["Nb", 0.1221, 0.2745, 0.7793], ["Nb", 0.744, 0.7604, 0.8029], ["Nb", 0.672, 0.7064, 0.5402], ["O", 0.0452, 0.4539, 0.9327], ["O", 0.5045, 0.7411, 0.692], ["O", 0.6404, 0.7626, 0.4942], ["O", 0.074, 0.6645, 0.5073], ["O", 0.403, 0.9177, 0.9934], ["O", 0.6334, 0.1405, 0.373], ["O", 0.1209, 0.1246, 0.3693], ["Nb", 0.9072, 0.5162, 0.7708], ["Nb", 0.8902, 0.9129, 0.9361], ["O", 0.5113, 0.0971, 0.7948], ["O", 0.7235, 0.5432, 0.4416], ["O", 0.0183, 0.0012, 0.923], ["O", 0.618, 0.4975, 0.697], ["O", 0.2576, 0.2448, 0.9241], ["O", 0.8474, 0.8582, 0.7814], ["O", 0.9388, 0.4946, 0.8157], ["O", 0.986, 0.9166, 0.8555], ["O", 0.2568, 0.2918, 0.3958], ["O", 0.1387, 0.6366, 0.9754], ["O", 0.7826, 0.7845, 0.3901], ["Nb", 0.3618, 0.0725, 0.8133], ["Nb", 0.266, 0.0478, 0.7255], ["O", 0.8416, 0.7171, 0.8435], ["Al", 0.4046, 0.0699, 0.8884], ["Nb", 0.6088, 0.6188, 0.4702], ["Nb", 0.8633, 0.8729, 0.4228], ["O", 0.6263, 0.6261, 0.3661], ["O", 0.1429, 0.3709, 0.8326], ["O", 0.2734, 0.0065, 0.906], ["O", 0.9792, 0.9505, 0.3956], ["Al", 0.0176, 0.4418, 0.8499], ["O", 0.866, 0.373, 0.9798], ["Nb", 0.6226, 0.406, 0.7409], ["Nb", 0.5117, 0.9421, 0.6723], ["O", 0.754, 0.7191, 0.7089], ["Nb", 0.2619, 0.8259, 0.9093], ["O", 0.2427, 0.4591, 0.8887], ["O", 0.2649, 0.4682, 0.9547], ["O", 0.7751, 0.3321, 0.3988], ["O", 0.8013, 0.0358, 0.9646], ["O", 0.9082, 0.7722, 0.4596], ["Nb", 0.4948, 0.6634, 0.914], ["O", 0.1388, 0.9533, 0.7187], ["O", 0.997, 0.3687, 0.7637], ["O", 0.7701, 0.6127, 0.7861], ["O", 0.7652, 0.0047, 0.9051], ["O", 0.9308, 0.507, 0.4667], ["O", 0.0815, 0.7207, 0.8283], ["O", 0.4607, 0.2935, 0.9619], ["Nb", 0.5937, 0.1378, 0.7536], ["O", 0.7667, 0.9774, 0.4365], ["Nb", 0.8618, 0.45, 0.424], ["Nb", 0.1528, 0.5637, 0.9146], ["O", 0.5365, 0.5143, 0.7666], ["O", 0.0303, 0.1564, 0.8091], ["Nb", 0.1434, 0.1296, 0.9289], ["O", 0.7241, 0.0414, 0.7496], ["Nb", 0.4445, 0.2449, 0.6901], ["O", 0.3533, 0.9066, 0.6928], ["O", 0.4667, 0.6278, 0.4482], ["O", 0.9818, 0.8545, 0.9732], ["Nb", 0.3242, 0.7221, 0.6934], ["Nb", 0.3647, 0.487, 0.7616], ["Nb", 0.0714, 0.0538, 0.8434], ["O", 0.7615, 0.2515, 0.9227], ["O", 0.6919, 0.5624, 0.9744], ["O", 0.1172, 0.6331, 0.366], ["O", 0.8244, 0.6441, 0.5293], ["O", 0.6451, 0.8057, 0.7628], ["O", 0.1544, 0.1709, 0.7464], ["O", 0.1025, 0.1492, 0.8798], ["O", 0.2907, 0.1695, 0.6936], ["Nb", 0.235, 0.7547, 0.8095], ["Nb", 0.7526, 0.8777, 0.7344], ["O", 0.1515, 0.8244, 0.773], ["O", 0.1125, 0.7414, 0.9036], ["O", 0.6719, 0.6745, 0.6382], ["O", 0.2767, 0.2183, 0.805], ["O", 0.9203, 0.6318, 0.9603], ["O", 0.5312, 0.1062, 0.9118], ["Nb", 0.3799, 0.375, 0.9273], ["O", 0.9424, 0.3456, 0.8776], ["O", 0.4652, 0.0803, 0.7284], ["O", 0.278, 0.7881, 0.8577], ["O", 0.2397, 0.5179, 0.4325], ["O", 0.4296, 0.3641, 0.7314], ["O", 0.3168, 0.6676, 0.6539], ["O", 0.8118, 0.502, 0.9158], ["O", 0.8835, 0.779, 0.9081], ["O", 0.538, 0.8713, 0.6305], ["O", 0.4744, 0.6538, 0.8652], ["O", 0.4428, 0.9841, 0.8525], ["Nb", 0.6394, 0.6514, 0.6835], ["O", 0.1968, 0.0719, 0.9705], ["O", 0.9912, 0.6426, 0.751], ["O", 0.7849, 0.4456, 0.7437], ["O", 0.3935, 0.8255, 0.8054], ["O", 0.6569, 0.676, 0.906], ["O", 0.4277, 0.3471, 0.8838], ["O", 0.6203, 0.1284, 0.982], ["Nb", 0.7677, 0.6637, 0.9426], ["Nb", 0.4645, 0.8102, 0.8485], ["O", 0.7543, 0.8118, 0.96], ["O", 0.7066, 0.8209, 0.572], ["O", 0.6049, 0.5475, 0.5098], ["O", 0.004, 0.36, 0.4223], ["O", 0.2826, 0.615, 0.7932], ["O", 0.34, 0.596, 0.7267], ["O", 0.4332, 0.4971, 0.3892], ["Nb", 0.0581, 0.7992, 0.7344], ["O", 0.6088, 0.2519, 0.713], ["Nb", 0.6843, 0.1121, 0.9296], ["O", 0.3529, 0.1725, 0.8575], ["O", 0.9178, 0.8702, 0.7202], ["O", 0.4358, 0.3414, 0.6577]]}, "structure_after_r2scan": {"lattice_angstrom": [[11.361, 0.0, 0.0], [0.0, 11.361, 0.0], [0.0, 0.0, 39.845]], "sites_fractional": [["Ge", 0.021, 0.009, 0.3568], ["Ge", 0.2328, 0.2196, 0.3577], ["Ge", 0.0105, 0.5328, 0.3514], ["Ge", 0.246, 0.7156, 0.3577], ["Ge", 0.5199, 0.022, 0.3748], ["Ge", 0.7338, 0.2382, 0.3602], ["Ge", 0.5113, 0.5215, 0.3534], ["Ge", 0.7181, 0.7318, 0.354], ["Ge", 0.1239, 0.3708, 0.3229], ["Ge", 0.3884, 0.1128, 0.3244], ["Ge", 0.1373, 0.8707, 0.323], ["Ge", 0.3765, 0.6249, 0.3161], ["Ge", 0.6243, 0.3728, 0.322], ["Ge", 0.8724, 0.1223, 0.3236], ["Ge", 0.6078, 0.8904, 0.3238], ["Ge", 0.8672, 0.6346, 0.317], ["Ge", 0.9968, 0.2483, 0.2869], ["Ge", 0.2555, 0.0017, 0.2868], ["Ge", 0.0046, 0.7561, 0.2856], ["Ge", 0.2467, 0.4951, 0.2853], ["Ge", 0.497, 0.2478, 0.2869], ["Ge", 0.7472, 0.9973, 0.2871], ["Ge", 0.5031, 0.7568, 0.2851], ["Ge", 0.7475, 0.4967, 0.2853], ["Ge", 0.125, 0.125, 0.2495], ["Ge", 0.375, 0.375, 0.2495], ["Ge", 0.125, 0.625, 0.2495], ["Ge", 0.375, 0.875, 0.2495], ["Ge", 0.625, 0.125, 0.2495], ["Ge", 0.875, 0.375, 0.2495], ["Ge", 0.625, 0.625, 0.2495], ["Ge", 0.875, 0.875, 0.2495], ["Ge", 0.0, 0.0, 0.2138], ["Ge", 0.25, 0.25, 0.2138], ["Ge", 0.0, 0.5, 0.2138], ["Ge", 0.25, 0.75, 0.2138], ["Ge", 0.5, 0.0, 0.2138], ["Ge", 0.75, 0.25, 0.2138], ["Ge", 0.5, 0.5, 0.2138], ["Ge", 0.75, 0.75, 0.2138], ["Ge", 0.125, 0.375, 0.1782], ["Ge", 0.375, 0.125, 0.1782], ["Ge", 0.125, 0.875, 0.1782], ["Ge", 0.375, 0.625, 0.1782], ["Ge", 0.625, 0.375, 0.1782], ["Ge", 0.875, 0.125, 0.1782], ["Ge", 0.625, 0.875, 0.1782], ["Ge", 0.875, 0.625, 0.1782], ["Ge", 0.0, 0.25, 0.1426], ["Ge", 0.25, 0.0, 0.1426], ["Ge", 0.0, 0.75, 0.1426], ["Ge", 0.25, 0.5, 0.1426], ["Ge", 0.5, 0.25, 0.1426], ["Ge", 0.75, 0.0, 0.1426], ["Ge", 0.5, 0.75, 0.1426], ["Ge", 0.75, 0.5, 0.1426], ["Ge", 0.125, 0.125, 0.1069], ["Ge", 0.375, 0.375, 0.1069], ["Ge", 0.125, 0.625, 0.1069], ["Ge", 0.375, 0.875, 0.1069], ["Ge", 0.625, 0.125, 0.1069], ["Ge", 0.875, 0.375, 0.1069], ["Ge", 0.625, 0.625, 0.1069], ["Ge", 0.875, 0.875, 0.1069], ["Ge", 0.0053, 0.9957, 0.0699], ["Ge", 0.2518, 0.2498, 0.0695], ["Ge", 0.0042, 0.496, 0.0718], ["Ge", 0.2505, 0.7481, 0.0714], ["Ge", 0.4971, 0.002, 0.0707], ["Ge", 0.7492, 0.2515, 0.0727], ["Ge", 0.4986, 0.4996, 0.0698], ["Ge", 0.753, 0.7479, 0.0712], ["Ge", 0.1235, 0.3759, 0.0322], ["Ge", 0.351, 0.1025, 0.0337], ["Ge", 0.1133, 0.8508, 0.0347], ["Ge", 0.373, 0.6268, 0.0332], ["Ge", 0.6172, 0.3619, 0.0359], ["Ge", 0.8789, 0.1327, 0.037], ["Ge", 0.6247, 0.871, 0.0358], ["Ge", 0.8797, 0.6185, 0.0376], ["Ge", 0.9743, 0.2704, 0.9961], ["Ge", 0.2459, 0.9414, 0.994], ["Ge", 0.9991, 0.7134, 0.9934], ["Ge", 0.224, 0.526, 0.9967], ["Ge", 0.4979, 0.2202, 0.0024], ["Ge", 0.7265, 0.03, 0.0066], ["Ge", 0.4786, 0.7766, 0.9997], ["Ge", 0.7647, 0.474, 0.0064], ["O", 0.3735, 0.4098, 0.8176], ["O", 0.0055, 0.2264, 0.9533], ["O", 0.2077, 0.4027, 0.7696], ["O", 0.2145, 0.2849, 0.4705], ["O", 0.6216, 0.2515, 0.7698], ["Al", 0.3566, 0.5767, 0.4164], ["O", 0.2723, 0.0184, 0.7725], ["Nb", 0.9525, 0.6335, 0.4893], ["O", 0.1883, 0.9785, 0.8324], ["O", 0.6314, 0.8795, 0.6901], ["Nb", 0.291, 0.3291, 0.8472], ["O", 0.3194, 0.7111, 0.3958], ["Nb", 0.9627, 0.7438, 0.8644], ["O", 0.5857, 0.5989, 0.5688], ["O", 0.4745, 0.5001, 0.9285], ["O", 0.9232, 0.5239, 0.3889], ["O", 0.429, 0.8291, 0.9025], ["Nb", 0.1786, 0.3449, 0.4327], ["O", 0.5032, 0.7211, 0.9598], ["O", 0.0214, 0.5694, 0.8762], ["O", 0.1377, 0.7086, 0.7002], ["O", 0.2962, 0.6567, 0.9204], ["O", 0.5969, 0.8074, 0.8293], ["O", 0.229, 0.8466, 0.9569], ["Nb", 0.8905, 0.3692, 0.9227], ["O", 0.4846, 0.0401, 0.6537], ["Al", 0.6249, 0.7031, 0.6005], ["Nb", 0.106, 0.276, 0.782], ["Nb", 0.7222, 0.7504, 0.8013], ["Nb", 0.6868, 0.6571, 0.5355], ["O", 0.0363, 0.4538, 0.9337], ["O", 0.4941, 0.6866, 0.6834], ["O", 0.6539, 0.7194, 0.4902], ["O", 0.0904, 0.6498, 0.505], ["O", 0.4027, 0.9125, 0.9941], ["O", 0.6309, 0.1337, 0.374], ["O", 0.1202, 0.1192, 0.369], ["Nb", 0.8851, 0.5079, 0.7712], ["Nb", 0.8791, 0.9086, 0.9369], ["O", 0.4874, 0.0827, 0.7929], ["O", 0.7289, 0.5051, 0.4397], ["O", 0.0072, 0.9992, 0.9244], ["O", 0.6076, 0.456, 0.6957], ["O", 0.2437, 0.2439, 0.9269], ["O", 0.822, 0.846, 0.7779], ["O", 0.926, 0.495, 0.8162], ["O", 0.9656, 0.9167, 0.8579], ["O", 0.2693, 0.2658, 0.3981], ["O", 0.1305, 0.6352, 0.9786], ["O", 0.7788, 0.7756, 0.3927], ["Nb", 0.3457, 0.0559, 0.8148], ["Nb", 0.2339, 0.0565, 0.7278], ["O", 0.8265, 0.7203, 0.8418], ["Al", 0.3964, 0.0679, 0.8904], ["Nb", 0.6111, 0.5793, 0.4665], ["Nb", 0.8687, 0.8648, 0.4237], ["O", 0.6202, 0.6223, 0.3682], ["O", 0.1255, 0.3645, 0.8334], ["O", 0.2651, 0.0033, 0.9079], ["O", 0.9807, 0.9406, 0.3948], ["Al", 0.0024, 0.4409, 0.8504], ["O", 0.8601, 0.373, 0.9819], ["Nb", 0.6002, 0.3845, 0.7413], ["Nb", 0.4988, 0.8778, 0.6618], ["O", 0.7385, 0.6825, 0.7081], ["Nb", 0.2515, 0.8224, 0.9117], ["O", 0.226, 0.457, 0.8879], ["O", 0.2569, 0.4652, 0.9562], ["O", 0.7862, 0.3125, 0.396], ["O", 0.7947, 0.0322, 0.9663], ["O", 0.9213, 0.765, 0.4596], ["Nb", 0.4876, 0.6576, 0.9147], ["O", 0.1328, 0.9374, 0.7176], ["O", 0.9768, 0.359, 0.7668], ["O", 0.7507, 0.5988, 0.7881], ["O", 0.7525, 0.9992, 0.9073], ["O", 0.9491, 0.497, 0.4621], ["O", 0.0726, 0.7282, 0.8304], ["O", 0.4536, 0.2888, 0.9642], ["Nb", 0.562, 0.1101, 0.7491], ["O", 0.7777, 0.9708, 0.4393], ["Nb", 0.8748, 0.425, 0.4227], ["Nb", 0.1427, 0.5613, 0.9139], ["O", 0.5338, 0.5006, 0.7685], ["O", 0.0156, 0.1529, 0.8103], ["Nb", 0.1325, 0.1253, 0.9306], ["O", 0.6859, 0.0087, 0.7422], ["Nb", 0.437, 0.1802, 0.6783], ["O", 0.3444, 0.8437, 0.6769], ["O", 0.4635, 0.5959, 0.448], ["O", 0.9702, 0.8539, 0.9742], ["Nb", 0.3063, 0.6765, 0.6888], ["Nb", 0.3577, 0.4755, 0.7646], ["Nb", 0.0531, 0.0518, 0.8453], ["O", 0.7558, 0.2463, 0.9252], ["O", 0.6847, 0.5612, 0.9775], ["O", 0.118, 0.6301, 0.3657], ["O", 0.8432, 0.6085, 0.5262], ["O", 0.6248, 0.7768, 0.7596], ["O", 0.1339, 0.1783, 0.7451], ["O", 0.0926, 0.1462, 0.8813], ["O", 0.2749, 0.1486, 0.6887], ["Nb", 0.2226, 0.7621, 0.8093], ["Nb", 0.7316, 0.8443, 0.7302], ["O", 0.1295, 0.8077, 0.7713], ["O", 0.1035, 0.7418, 0.9043], ["O", 0.6807, 0.6247, 0.6355], ["O", 0.2579, 0.2089, 0.8072], ["O", 0.9119, 0.6328, 0.9627], ["O", 0.5206, 0.1051, 0.9149], ["Nb", 0.3704, 0.3687, 0.93], ["O", 0.9307, 0.3441, 0.8787], ["O", 0.4251, 0.0521, 0.727], ["O", 0.2723, 0.7807, 0.8586], ["O", 0.2333, 0.4992, 0.4305], ["O", 0.4131, 0.3507, 0.7396], ["O", 0.2892, 0.5904, 0.6545], ["O", 0.8024, 0.4966, 0.9191], ["O", 0.8742, 0.7726, 0.9092], ["O", 0.5359, 0.809, 0.6213], ["O", 0.4657, 0.6512, 0.8665], ["O", 0.44, 0.9806, 0.8556], ["Nb", 0.6353, 0.6066, 0.6798], ["O", 0.1859, 0.0658, 0.9716], ["O", 0.9702, 0.6304, 0.7498], ["O", 0.7631, 0.4284, 0.7463], ["O", 0.3707, 0.856, 0.8073], ["O", 0.6488, 0.6696, 0.9076], ["O", 0.4074, 0.3358, 0.8859], ["O", 0.6139, 0.1233, 0.9843], ["Nb", 0.76, 0.6582, 0.9447], ["Nb", 0.4468, 0.8086, 0.8505], ["O", 0.7447, 0.8083, 0.961], ["O", 0.7139, 0.7711, 0.5681], ["O", 0.6132, 0.5065, 0.506], ["O", 0.0098, 0.3258, 0.4231], ["O", 0.2851, 0.6254, 0.797], ["O", 0.3325, 0.5834, 0.7294], ["O", 0.4265, 0.482, 0.3872], ["Nb", 0.0441, 0.7803, 0.7315], ["O", 0.5684, 0.2214, 0.7099], ["Nb", 0.6747, 0.1091, 0.9319], ["O", 0.3425, 0.1622, 0.8579], ["O", 0.9003, 0.8469, 0.7173], ["O", 0.4348, 0.2952, 0.6511]]}, "definitions": "The barrier for holes is the channel's valence edge less the insulator's, and that for electrons is the insulator's conduction edge less the channel's. By our own rule, the glass's valence edge passes over one filled level for every 20 anions, which in oxides usually puts it 0.2 to 0.7 eV under the highest, and with nitrogen can put it further. Its conduction edge passes over up to as many empty levels that are spread over fewer than ten atoms.", "run_times": ["r²SCAN and HSE06 on the channel's crystal in our DFT code (8 atoms): 44 s on 16 vCPUs (Intel Xeon).", "melt, quench and vibrations of the glass with PET-MAD, 6 runs (102 atoms): 1,402 to 2,180 s each on 4 vCPUs (AMD EPYC).", "r²SCAN relaxation of the glass in our DFT code, 6 runs (102 atoms): 174 to 1,583 s each on 16 vCPUs (AMD EPYC, Intel Xeon).", "levels of the glass in our DFT code, once with HSE06 and twice with dielectric-dependent PBE0, 6 runs (102 atoms): 289 to 652 s each on 16 vCPUs (AMD EPYC, Intel Xeon).", "melt and quench of the insulator on the channel with PET-MAD, 10 runs (233 atoms): 970 to 1,464 s each on 16 vCPUs (AMD EPYC).", "r²SCAN relaxation of the stack in our DFT code, 10 runs (233 atoms): 379 to 1,025 s each on 16 vCPUs (AMD EPYC, Intel Xeon)."]}